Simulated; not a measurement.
{"formula": "LiBiPd2O4", "space_group": "P4/nmm", "property": "lattice thermal conductivity", "of": {"temperature_K": 600}, "method": {"name": "the phonons' Boltzmann equation with three-phonon, four-phonon and isotope scattering, and wave-like tunnelling between branches, on forces from r²SCAN", "program": "The DFT code, phono3py 4.13 and FourPhonon 1.3, with our own scripts for the force constants", "known_error": "In our test of r²SCAN near 300 K on 44 crystals that are bonded in three dimensions, it lay typically 13% above single crystals' measured values and 50% above polycrystals', and one in ten was off by a factor of 2."}, "notes": ["The conductivity is a mean over directions, for the perfect lattice as it is at 0 K, whether or not that survives to this temperature.", "The force constants were fitted to the forces in 68 randomly displaced supercells, with Born charges found by perturbation theory with r²SCAN.", "The strongest bonds set the cubic forces' share, which says little of a loosely held atom.", "The carriers' medians are weighted by the heat that each mode carries, and that of the free path needn't be the product of the other two. These medians follow whichever modes still carry the heat, so more scattering can raise them.", "The carriers' speed along a direction is only its part that way, and the figures that name no direction are of the mean.", "Branches are counted from the lowest at each wavevector.", "The phonons' mesh has 441 wavevectors, and a listed mode's share of the heat is that of all its equivalent wavevectors together. The modes nearest Γ also stand for the longer waves that the mesh misses, so their shares, and those of the lowest frequencies, depend on the mesh.", "Tunnelling between branches is in the conductivity, and is left out of the shares of the heat and of the medians.", "Wavevectors q are in the reciprocal axes of the conventional cell.", "The vibrations are calculated without spin–orbit coupling, which can shift them with such heavy atoms."], "caution": "The crystal's structure or ground state is in some doubt; see the notes after the results.", "values": {"conductivity_W_per_m_K": 5.9, "conductivity_by_axis_W_per_m_K": {"a": 7.2, "b": 7.2, "c": 3.2}, "isotopically_pure_conductivity_W_per_m_K": 6.0, "conductivity_in_100_nm_grains_W_per_m_K": 3.8, "conductivity_by_axis_within_one_100_nm_grain_W_per_m_K": {"a": 4.7, "b": 4.7, "c": 1.9}, "frequency_below_which_heat_is_carried_in_100_nm_grains_cm-1": {"50%": 62, "90%": 209}, "percent_of_heat_by_the_lowest_three_branches_in_100_nm_grains": 58, "lattice_thermal_diffusivity_mm2_per_s": 2.0, "isochoric_heat_capacity_MJ_per_m3_K": 2.97, "heat_carriers": {"median_free_path_nm": 42, "median_speed_km_per_s": 1.8, "median_lifetime_ps": 20, "percent_of_heat_capacity_that_carries_half_the_heat": 1.0}, "heat_carriers_along_the_best_direction": {"median_speed_km_per_s": 1.5, "median_lifetime_ps": 17, "percent_of_heat_capacity_that_carries_half_the_heat": 0.62}, "heat_carriers_along_the_worst_direction": {"median_speed_km_per_s": 1.3, "median_lifetime_ps": 31, "percent_of_heat_capacity_that_carries_half_the_heat": 0.25}, "frequency_below_which_heat_is_carried_cm-1": {"50%": 42, "90%": 147}, "percent_of_heat_by_frequency_cm-1": {"0 to 25": 26, "25 to 50": 33, "50 to 75": 14, "75 to 100": 7, "100 to 125": 4, "125 to 150": 6, "150 to 175": 2, "175 to 200": 1, "200 to 225": 2, "over 225": 5}, "percent_of_heat_by_branch": {"1": 24, "2": 29, "3": 18, "4": 7, "5": 1, "6": 1, "7 to 48": 20}, "modes_that_carry_the_most_heat": [{"branch": 2, "at": "q = (1/7, 0, 0)", "equivalent_wavevectors": 4, "frequency_cm-1": 18, "speed_km_per_s": 2.5, "lifetime_ps": 250, "percent_of_heat": 8.5}, {"branch": 1, "at": "q = (1/7, 0, 1/9)", "equivalent_wavevectors": 8, "frequency_cm-1": 18, "speed_km_per_s": 1.7, "lifetime_ps": 120, "percent_of_heat": 3.5}, {"branch": 3, "at": "q = (1/7, 0, 0)", "equivalent_wavevectors": 4, "frequency_cm-1": 28, "speed_km_per_s": 3.8, "lifetime_ps": 43, "percent_of_heat": 3.3}, {"branch": 2, "at": "q = (1/7, 0, 1/9)", "equivalent_wavevectors": 8, "frequency_cm-1": 25, "speed_km_per_s": 2.2, "lifetime_ps": 59, "percent_of_heat": 3.1}, {"branch": 2, "at": "q = (1/7, 1/7, 1/9)", "equivalent_wavevectors": 8, "frequency_cm-1": 24, "speed_km_per_s": 1.9, "lifetime_ps": 76, "percent_of_heat": 2.4}, {"branch": 3, "at": "q = (1/7, 1/7, 0)", "equivalent_wavevectors": 4, "frequency_cm-1": 43, "speed_km_per_s": 4.1, "lifetime_ps": 29, "percent_of_heat": 2.4}, {"branch": 2, "at": "q = (2/7, 0, 0)", "equivalent_wavevectors": 4, "frequency_cm-1": 35, "speed_km_per_s": 2.4, "lifetime_ps": 81, "percent_of_heat": 2.0}, {"branch": 1, "at": "q = (1/7, 0, 0)", "equivalent_wavevectors": 4, "frequency_cm-1": 15, "speed_km_per_s": 2.3, "lifetime_ps": 65, "percent_of_heat": 1.8}], "heat_capacity_weighted_anharmonic_linewidth_percent_of_frequency": 2.0, "cubic_forces_at_classical_thermal_displacements_percent_of_harmonic": 22, "four_phonon_percent_of_heat_carrying_phonons_scattering": 9, "tunnelling_percent_of_conductivity": 4}, "structure": {"origin_choice": 2, "cell": {"a": 6.906, "c": 4.364}, "sites": [["Li", "2a", 0.75, 0.25, 0], ["Bi", "2c", 0.25, 0.25, -0.0103], ["Pd", "4e", 0, 0, 0.5], ["O", "8i", 0.25, 0.5239, 0.2622]], "relaxed_in": "r²SCAN", "starting_structure": "a measured one from the Crystallography Open Database"}, "ground_state": {"method": "r²SCAN", "program": "dft", "energy_above_hull_meV_per_atom": 0, "magnetic_order": "none"}, "notes_on_the_results": {"notes": ["The conductivity would be 10% higher without four-phonon scattering, and 1% lower in the relaxation-time approximation.", "Our own correction for the longest sound waves, which phono3py's mesh samples poorly, gives 13% of the conductivity.", "The grains' walls are taken to scatter every phonon. The conductivity in grains includes 0.26 W/(m K) of tunnelling, which was calculated again with the walls' scattering added to the modes' widths. The values by axis within one grain include tunnelling.", "Tunnelling isn't calculated again for the mean values without four-phonon scattering and with one isotope of each element, but is held at 0.26 W/(m K).", "By the fitted force constants, the lowest optical mode at Γ is 96 cm⁻¹, moving the atoms mostly perpendicular to c, with 94% of its kinetic energy on Bi; and the lowest mode of the waves that double the cell, at Z, is 50 cm⁻¹, moving the atoms mostly perpendicular to c, with 60% of its kinetic energy on Bi, 29% on Pd and 10% on O. A mode can be low because its atoms are heavy, so these shares needn't show which atom is held most loosely.", "A separate calculation of its harmonic spectrum, by frozen waves, found no imaginary mode at its own wavevectors.", "The remaining notes are on the crystal's structure and ground state.", "In our tests on compounds of Rh, Ir, Pd, Pt or Au with oxygen or a halogen, so narrow a gap in r²SCAN was typically 45 to 65% narrower than HSE06's, which may itself be too wide."]}, "run_times": {"this_property": ["Drawing of randomly displaced supercells: 2 s on 4 vCPUs (AMD EPYC).", "r²SCAN single point, 68 runs: from 7 s (64 atoms, 2×2×2 k-mesh) to 39 s (80 atoms, 18 k-points) on 16 vCPUs (AMD EPYC), summing to 19 min.", "r²SCAN single point, 4 runs (48 atoms, 2×2×2 k-mesh): 21 to 23 s each on 4 vCPUs (AMD EPYC), summing to 87 s.", "r²SCAN DFPT permittivity and Born charges with their ground state (16 atoms, 175 k-points, further k-points of its own for the field's response): 34 s on 16 vCPUs (AMD EPYC).", "phono3py and FourPhonon, phonon Boltzmann transport with three-phonon scattering and randomly sampled four-phonon processes, after a fit of force constants to given forces (16 atoms, 441 three-phonon q-points): 2.5 min on 16 vCPUs (AMD EPYC).", "Together these used 5.9 vCPU-hours."]}}